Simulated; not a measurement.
{"step": "CH3CH2I* → C2H5* + I*", "face": "Co(0001)", "about": "Part of a network of reactions for the thermal atomic layer deposition of Co on itself. The slab was cut from the crystal at rev-vdW-DF2's lattice (a = 2.478, c = 4.003 Å), and is 6.0 Å thick, with its lowest 50% of atoms held. It's a magnet in rev-vdW-DF2, with up to 1.7 μB on an atom, and the learned potentials that proposed its structures take no spin. In rev-vdW-DF2's tests of this slab with Cl, CO and an adatom, a finer k-mesh than the energies' moved an energy of adsorption by up to 0.02 eV (1.2%), a wider cell (where the site was the same) by 0.01 eV (0.7%), and more held layers by 0.02 eV (0.9%), where the percentages are of those energies' mean size. r²SCAN+rVV10 makes the clean slab a stronger magnet than rev-vdW-DF2 does (1.80 μB an atom against 1.67), and can stand apart on it: counted from CH₄ and H₂, it puts a C atom 0.67 eV higher, against at most 0.13 on the pure metals without spin.", "method": "Plane-wave PAW DFT in our DFT code. rev-vdW-DF2 made the structures and vibrations, from starts that learned potentials proposed, and r²SCAN+rVV10, optB88-vdW and RPBE are single points on those structures. optB88-vdW is close kin to rev-vdW-DF2, so their agreement shows little, and RPBE has no dispersion, so it binds large fragments too weakly. A star marks what is adsorbed. Each fragment is alone in its cell on a clean face, where a film that grows is crowded and rough. Energies are electronic, with no zero-point energy unless they say so. The slab is Co64, with its lowest 32 atoms held, in a cell of 0.85 nm² by 22.5 Å, with a dipole correction. Its k-mesh is 2×2 shifted for structures and 3×3 shifted for energies, which are extrapolated from a Gaussian smearing of 0.2 eV. Each energy had a search for lower electronic states. rev-vdW-DF2's also tested for a magnet, and the other methods have spin only where it found one. Wavenumbers are with the slab held still, so by the reduced mass the stretch of a bond to one of its atoms is too low, by up to about half where that atom is much the lighter. Reactants and products are each at their lowest found, and apart, from runs that aren't among those timed here. Free molecules and solids were relaxed in rev-vdW-DF2 too, in cells and meshes of their own, and each method has one cutoff for them and the slab. Atoms count as bonded within 1.22 times the sum of their covalent radii plus 0.1 Å, and hollows of different stacking aren't told apart.", "search": "The learned potential PET-MAD began 18 scans and 40 guesses with the bonds half made, and refined the lowest, which it also tried at 24 other places. Another learned potential climbed from 32 copies of the lowest tops. DFT tried 4 of the lowest paths, and a lower one may exist. Moves between sites and conformers are taken to be faster than the step. One calculator jumped between all these structures, which is the likely cause of any warning on its trajectory's energy.", "known_errors": ["Against 15 barriers of small molecules on Ru, Rh, Ir and NiAl, derived from measurements (three are those of functionals that match molecular beams, one of them RPBE), the mean absolute error was 0.41 eV (46% of the mean size) in rev-vdW-DF2, 0.50 (55%) in r²SCAN+rVV10, 0.35 (39%) in optB88-vdW and 0.16 (18%) in RPBE. On average rev-vdW-DF2 put the 7 from the gas 0.56 eV (77%) too low, the 5 splittings on the surface 0.29 eV (31%) too low and the 3 recombinations 0.28 eV (22%) too high. In rev-vdW-DF2, 29 differences between them of over 0.2 eV (0.87 on average) were 58% off, and 86% had the right sign. So rev-vdW-DF2 missed our pass mark (0.2 eV and 25%, with differences under 50% off and 85% right in sign). RPBE met it. Trends between faces are barely tested. No measured case had a halogen, a precursor or a large ligand, or was on Mo or a silicide.", "A random 162 steps were searched again on PET-MAD alone, about three times as hard and from another seed. In rev-vdW-DF2 its top was over 0.1 eV lower (about 14% of a typical barrier) in 24, and that much higher in 11. Only 10 of the lower ones were converged saddles that lead to the products, and those were at most 0.5 eV lower.", "As a test of the program alone, VASP made r²SCAN+rVV10 single points on the same structures for 1099 steps of smaller fragments without spin. Its barriers differed from our DFT code's by a mean 0.004 eV (0.6% of their mean size), and by at most 0.03."], "outcome": "The top is a saddle that was converged on DFT's forces, with a negative curvature along its mode. DFT relaxations from its two sides gave the structures before and after it. Those could stop at 0.05 eV/Å, so either may be a shelf and no true minimum.", "top_above_the_reactants_eV": {"rev-vdW-DF2": 0.26, "r²SCAN+rVV10": 0.18, "optB88-vdW": 0.25, "RPBE": 0.3, "range": "0.12 eV, 48% of their mean size (0.08 eV without RPBE)"}, "top_above_the_free_molecule_eV": {"rev-vdW-DF2": -0.8, "r²SCAN+rVV10": -1.03, "optB88-vdW": -0.82, "RPBE": 0.15, "range": "1.18 eV, 169% of their mean size (0.23 eV without RPBE)", "signs": "differ, but only by RPBE's"}, "reaction_energy_eV": {"rev-vdW-DF2": -1.29, "r²SCAN+rVV10": -1.6, "optB88-vdW": -1.16, "RPBE": -0.87, "range": "0.73 eV, 59% of their mean size (0.44 eV without RPBE)", "signs": "agree"}, "rates": {"about": "By transition-state theory, at kT/h over the highest in free energy of the top and the two sides, with no tunnelling, diffusion or count of equivalent paths. Where two fragments meet, a constant is per site, and is to be multiplied by both coverages. The adsorbate's atoms vibrate harmonically on a rigid slab, with imaginary modes and those under 50 cm⁻¹ raised to that, which understates the entropy of what is loosely bound.", "°C": [200, 300, 400], "forward": {"rev-vdW-DF2_zero_point_change_to_the_top_eV": -0.12, "rev-vdW-DF2_prefactor_over_the_top_at_300_°C_per_s": "1.1e+13", "log10_rate_constant_per_s": {"rev-vdW-DF2": [11.4, 11.8, 12.0], "r²SCAN+rVV10": [12.4, 12.5, 12.7], "optB88-vdW": [11.6, 11.9, 12.2], "RPBE": [11.1, 11.5, 11.8], "range": [1.3, 1.0, 0.9], "range_without_RPBE": [1.0, 0.7, 0.7]}}, "backward": {"rev-vdW-DF2_zero_point_change_to_the_top_eV": -0.04, "rev-vdW-DF2_prefactor_over_the_top_at_300_°C_per_s": "7.3e+13", "log10_rate_constant_per_s": {"rev-vdW-DF2": [-2.3, 0.6, 2.6], "r²SCAN+rVV10": [-4.7, -1.4, 0.9], "optB88-vdW": [-0.8, 1.8, 3.7], "RPBE": [1.8, 4.0, 5.5], "range": [6.5, 5.4, 4.6], "range_without_RPBE": [3.9, 3.2, 2.8]}}, "from_the_gas": {"about": "Of an ideal gas that is trapped at every collision, and then either leaves or takes this step, on 15 sites a nm².", "collisions_per_site_and_s_at_10_Pa": [6500.0, 5900.0, 5400.0], "log10_chance_per_collision": {"rev-vdW-DF2": [0.0, 0.0, 0.0], "r²SCAN+rVV10": [0.0, 0.0, 0.0], "optB88-vdW": [0.0, 0.0, 0.0], "RPBE": [-4.1, -3.8, -3.5], "range": [4.1, 3.8, 3.5], "range_without_RPBE": [0.0, 0.0, 0.0]}}}, "in_rev-vdW-DF2": {"apart": {"CH3CH2I*": "I to 2 Co", "C2H5*": "C to 3 Co; C to 1 Co", "I*": "I to 3 Co"}, "along_the_path": {"before": {"eV_against_the_top_on_the_structures_mesh": -0.26, "parting_C5–I8_Å": 2.27, "bonded": "I to 2 Co"}, "top": {"eV_against_the_top_on_the_structures_mesh": 0.0, "parting_C5–I8_Å": 2.95, "bonded": "I to 3 Co"}, "after": {"eV_against_the_top_on_the_structures_mesh": -0.01, "parting_C5–I8_Å": 3.23, "bonded": "I to 3 Co"}}, "at_the_top": {"bonds_to_the_slab_Å": {"I8–Co(s)": [2.6, 2.62, 2.7]}, "own_bonds_Å": {"C1–H2": 1.17, "C1–H3": 1.1, "C1–H4": 1.1, "C1–C5": 1.45, "C5–H6": 1.09, "C5–H7": 1.09}, "bader_charge_e": -0.14, "bader_charges_e": {"C1": -0.0, "H2": -0.0, "H3": 0.03, "H4": 0.03, "C5": -0.08, "H6": 0.04, "H7": 0.04, "I8": -0.2}, "work_function_eV": {"clean": 5.21, "with_it": 4.32}, "d_band_centre_of_the_bonded_atoms_when_clean_eV": -1.39, "moment_of_the_cell_μB": {"clean": 106.89, "with_it": 106.02}, "largest_move_of_a_slab_atom_Å": 0.06, "wavenumbers_cm-1": "49i 39 51 55 62 115 118 188 236 494 695 814 932 1056 1143 1208 1324 1402 1441 2104 2963 3032 3061 3158", "structure_Å": "C1 0.00 0.00 3.12; H2 -0.23 -0.21 1.99; H3 -0.70 0.81 3.37; H4 1.04 0.37 3.09; C5 -0.17 -1.20 3.91; H6 -1.05 -1.34 4.53; H7 0.67 -1.88 4.08; I8 -1.34 -3.31 2.22; Co(s) -2.69 -4.13 0.03; Co(s) -0.14 -4.13 0.04; Co(s) -1.43 -1.94 0.02"}}, "notes": ["No barrier was sought between the gas and its adsorbed state."], "run_times": ["a search for a fragment's poses with the learned potential PET-MAD (72 atoms): 585 s on 16 vCPUs (AMD EPYC).", "a search for a step's saddles with the learned potential PET-MAD (72 atoms): 742 s on 16 vCPUs (AMD EPYC).", "rev-vdW-DF2 search for a saddle and its ends in our DFT code, with the learned potential PET-MAD choosing the steps, 2 runs (72 atoms): 855 to 5,870 s each on 16 vCPUs (AMD EPYC, Intel Xeon).", "rev-vdW-DF2 relaxation of a slab in our DFT code (64 atoms): 82 s on 16 vCPUs (Intel Xeon).", "rev-vdW-DF2 single point on a slab in our DFT code, with a search for lower electronic states, 3 runs (64 to 72 atoms): 138 to 294 s each on 16 vCPUs (Intel Xeon).", "r²SCAN+rVV10 single point on a slab in our DFT code, with a search for lower electronic states, 2 runs (64 to 72 atoms): 241 to 296 s each on 16 vCPUs (AMD EPYC).", "optB88-vdW single point on a slab in our DFT code, with a search for lower electronic states, 2 runs (64 to 72 atoms): 277 to 330 s each on 16 vCPUs (Intel Xeon).", "RPBE single point on a slab in our DFT code, with a search for lower electronic states, 2 runs (64 to 72 atoms): 124 to 202 s each on 16 vCPUs (AMD EPYC).", "searches for saddles and their ends with a learned potential, and not DFT (72 atoms): 41 s on one shared H100.", "rev-vdW-DF2 force constants of an adsorbate by finite differences in our DFT code, 2 runs (72 atoms): 716 to 1,094 s each on 16 vCPUs (AMD EPYC, Intel Xeon)."]}